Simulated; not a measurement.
{"formula": "Ba2PtUS6", "space_group": "I4/m", "property": "electric field gradients and quadrupole couplings", "method": {"name": "r²SCAN+rVV10", "program": "dft", "known_error": "In our tests on 74 crystals, 83 quadrupole couplings of various elements lay typically 10% from the measured ones, and within 25% four times in five, though small ones can be far off."}, "notes": ["The gradients are for atoms at rest. Vzz is the tensor's principal value of largest size. A coupling is the size of eQVzz/h, for the isotope's tabulated quadrupole moment Q (Stone, IAEA, INDC(NDS)-0833, 2021). A site's number counts its element's sites in the structure's order. The gradients are calculated with harder PAW data than usual, which can change the gradients at elements other than U by about a tenth.", "Spin–orbit coupling is left out, which can move the gradients at and beside Pt and U. In our tests it moved some heavy elements' by next to nothing, and Bi's in Bi₂Se₃ by over half.", "The remaining notes are on the crystal's structure and ground state.", "With spin–orbit coupling a gap in r²SCAN+rVV10 is usually too narrow, so it needn't be nearer the real one than the gap without."], "caution": "The crystal's structure or ground state is in some doubt; see the notes after the results.", "values": {"sites": {"Ba": {"Vzz_1e21_V_per_m2": -3.27, "asymmetry": 0.0, "isotope": "137Ba", "quadrupole_coupling_size_MHz": 18.7, "highest_NQR_line_MHz": 9.33}, "Pt": {"Vzz_1e21_V_per_m2": null}, "U": {"Vzz_1e21_V_per_m2": -9.61, "asymmetry": 0.0, "Vzz_axis": "along c (towards a neighbouring S)"}, "S1": {"Vzz_1e21_V_per_m2": 1.5, "asymmetry": 0.0, "isotope": "33S", "quadrupole_coupling_size_MHz": 2.51, "highest_NQR_line_MHz": 1.25}, "S2": {"Vzz_1e21_V_per_m2": 7.55, "asymmetry": 0.13, "isotope": "33S", "quadrupole_coupling_size_MHz": 12.7, "highest_NQR_line_MHz": 6.36}}}, "structure": {"cell": {"a": 6.625, "c": 11.276}, "sites": [["Ba", "4d", 0, 0.5, 0.25], ["Pt", "2a", 0, 0, 0], ["U", "2b", 0, 0, 0.5], ["S", "4e", 0, 0, 0.2747], ["S", "8h", 0.171, 0.3049, 0]], "relaxed_in": "r²SCAN+rVV10", "starting_structure": "a calculated one from the Alexandria database"}, "ground_state": {"method": "r²SCAN+rVV10", "program": "dft", "energy_above_hull_meV_per_atom": 67, "magnetic_order": "none"}, "notes_on_the_results": {"notes": ["In 10²¹ V/m², Vzz comes out as +5.97 (asymmetry 0.00) at Pt. That isn't given as a value, since it's what is left of large parts that cancel, on which our codes have disagreed.", "The remaining notes are on the crystal's structure and ground state.", "At its size, the gap in r²SCAN+rVV10 is typically 20 to 40% too narrow, by our tests, and can be under half the real one."]}, "run_times": {"this_property": ["r²SCAN+rVV10 single point with electric field gradients (10 atoms, 144 k-points, 800 eV cutoff): 3.0 min on 4 vCPUs (Intel Xeon)."]}}